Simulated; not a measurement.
{"formula": "CaF2", "space_group": "Fm-3m", "property": "sound speeds, the Debye temperature, and rough estimates of the thermal conductivity", "method": {"name": "Christoffel's equation for sound, starting from the crystal as relaxed in r²SCAN+rVV10", "program": "dft", "run_in": "r²SCAN+rVV10", "by_quantity": ["Debye temperature, longitudinal speed of sound, transverse speed of sound: r²SCAN+rVV10, from the elastic constants"], "in_general": "The elastic constants, from strained cells in the ground state's own method, give the speeds and the Debye temperature. Cahill's model gives the conductivity of a glass, and Slack's formula a rough one for the crystal, with no scattering calculated and the anharmonicity guessed from Poisson's ratio. In our test on 51 measured crystals, with r²SCAN's elastic constants, Slack's was typically off by a factor of 2.6, either way. The ground state's own program gives the stresses. Our own scripts fit the elastic constants to them, and apply the published formulas."}, "structure": {"cell": {"a": 5.417}, "sites": [["Ca", "4a", 0, 0, 0], ["F", "8c", 0.25, 0.25, 0.25]], "relaxed_in": "r²SCAN+rVV10", "starting_structure": "a measured one from the Crystallography Open Database"}, "values": {"longitudinal_sound_speed_of_a_polycrystal_in_km/s": 6.86, "shear_sound_speed_of_a_polycrystal_in_km/s": 3.73, "Debye_mean_of_the_sound_speeds_in_km/s": 4.13, "highest_sound_speed_in_any_direction_in_km/s": 7.34, "lowest_sound_speed_in_any_direction_in_km/s": 3.35, "acoustic_impedance_of_a_polycrystal_in_MRayl": 22.4, "Debye_temperature_from_the_elastic_constants_in_K": 520, "least_lattice_thermal_conductivity_at_300_K_by_Cahill's_model_in_W/(m_K)": 1.17, "lattice_thermal_conductivity_at_300_K_by_Slack's_formula_in_W/(m_K)": 14.8}, "notes_on_the_results": {"notes": ["Sound, from the elastic constants by the DFT code's r²SCAN+rVV10: in a polycrystal 6.86 km/s lengthwise and 3.73 in shear, from a bulk modulus of 93.0 GPa, a shear modulus of 45.3 GPa and a density of 3.26 g/cm³. Its acoustic impedance is 22.4 MRayl.", "The three waves' speeds in km/s are 7.34, 3.35 and 3.35 along a. Over all directions they range from 3.35 to 7.34.", "Debye temperature: 520 K, from a mean speed of 4.13 km/s, which is over the single crystal's directions and weights the slowest waves most.", "Cahill's model gives 1.17 W/(m K) at 300 K for the conductivity that its lattice would have as a glass, which is roughly the least that it could have.", "Slack's formula gives 15 W/(m K) at 300 K, for 3 atoms in the primitive cell and a Grüneisen parameter of 1.71, which is only guessed from Poisson's ratio, 0.29. No scattering of phonons was calculated."]}, "run_times": {"this_calculation": ["r²SCAN+rVV10 relaxation in a fixed cell for the elastic constants, 2 runs (3 atoms, 432 k-points, 3 steps): 33 s each on 4 vCPUs (Intel Xeon)."]}}